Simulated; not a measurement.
{"property": "segregation of a dopant, solute or vacancy to a planar fault", "host": "Ag", "host_structure": "fcc", "fault": "intrinsic stacking fault on (1 1 1)", "guest": "Ni on a site of Ag", "series": ["Guests on sites of Ag at the intrinsic stacking fault on (1 1 1) in fcc Ag"], "definition": "A segregation energy is that of the cell with the guest at a site, less that with it at the reference, 13.0 Å from the fault's middle. A negative one means that the fault binds the guest.", "method": "r²SCAN, with plane waves and PAW, in a fixed periodic cell of 132 sites, in which the faults lie 26 Å apart and the guest 10.1 Å from its images. The learned potential PET-MAD, which knows no charge, relaxed 15 starts, with the guest or its neighbours pushed off each site. r²SCAN relaxed every atom, from each ideal site, keeping each start's symmetry. The plane waves faded out smoothly about a cutoff of 480 eV, with Gaussian smearing of 0.2 eV, and energies are taken to zero width. It was relaxed on 4×4×1 k-points, and its energy is on 6×6×2. The DFT code's search for lower electronic states ran on each final structure, on the coarser mesh, and included magnetic ones. PBEsol and RPBE repeated the main sites as single points on r²SCAN's structures, at 360 and 360 eV. The structures were scaled by 0.988 for PBEsol and 1.026 for RPBE, which brings the pure host to that functional's own volume. There is no spin–orbit coupling, and no vibration or temperature. Neighbours are listed out to 3.54 Å, or to 1.22 times the nearest one's distance if that is more.", "known_errors": "No segregation energy has been checked directly. The changes that they imply in an intrinsic fault's energy missed their check against four measured alloys of Cu and Ag, with 5 to 10% of solute: all fell, as measured, but the median error was 75% (8 mJ/m²), and the three of Cu fell too far. Wider or longer cells, or denser k-meshes, moved the energies of ten substitutional solutes in nonmagnetic elemental metals by 0.005 eV (5%) on average, and at most by 0.02. Larger cells weren't tried in compounds. A search with three times the starts and no symmetry changed one of 13 cases drawn at random, none of them an interstitial, by over 0.01 eV. That was Ni in TiN, by 0.06, which can leave its site in several directions. A metal's expansion is an estimate, corrected by the finer mesh's stress and a guessed stiffness, and can differ by 0.05 Å from its relaxed structure's.", "segregation_energy_on_the_site_nearest_the_fault's_middle_eV": {"r2SCAN": 0.029, "PBEsol": 0.036, "RPBE": 0.021}, "agreement": "The methods agree on the sign. They span 0.015, or 52% of their mean size.", "lowest_site_near_the_fault": {"height_ang": -5.93, "segregation_energy_eV": {"r2SCAN": 0.0, "PBEsol": 0.0, "RPBE": 0.001}}, "sites": [{"height_ang": -1.19, "segregation_energy_eV": {"r2SCAN": 0.029, "PBEsol": 0.036, "RPBE": 0.021}, "r2SCAN": {"without_the_guest": {"stacking": "hexagonal", "neighbours_ang": "9 Ag at 2.904, 3 Ag at 2.910", "bader_charge_e": 0.0}, "neighbours_ang": "3 Ag at 2.835, 9 Ag at 2.847", "move_off_the_site_ang": 0.0, "bader_charge_e": 0.05, "segregation_on_the_coarser_mesh_eV": 0.031}}, {"height_ang": -3.56, "segregation_energy_eV": {"r2SCAN": 0.01, "PBEsol": 0.012, "RPBE": 0.008}, "r2SCAN": {"without_the_guest": {"stacking": "cubic", "neighbours_ang": "12 Ag at 2.904", "bader_charge_e": 0.0}, "neighbours_ang": "3 Ag at 2.832, 9 Ag at 2.846", "move_off_the_site_ang": 0.0, "bader_charge_e": 0.06, "segregation_on_the_coarser_mesh_eV": 0.011}}, {"height_ang": -5.93, "segregation_energy_eV": {"r2SCAN": 0.0, "PBEsol": 0.0, "RPBE": 0.001}, "r2SCAN": {"without_the_guest": {"stacking": "cubic", "neighbours_ang": "12 Ag at 2.903", "bader_charge_e": 0.0}, "neighbours_ang": "6 Ag at 2.835, 6 Ag at 2.847", "move_off_the_site_ang": 0.0, "bader_charge_e": 0.06, "segregation_on_the_coarser_mesh_eV": 0.001}}, {"height_ang": -10.67, "segregation_energy_eV": {"r2SCAN": 0.0}, "r2SCAN": {"without_the_guest": {"stacking": "cubic", "neighbours_ang": "12 Ag at 2.903", "bader_charge_e": 0.0}, "neighbours_ang": "6 Ag at 2.835, 6 Ag at 2.847", "move_off_the_site_ang": 0.0, "bader_charge_e": 0.06, "segregation_on_the_coarser_mesh_eV": 0.0}}, {"height_ang": 13.04, "role": "the reference", "stands_at_eV": 0.0, "r2SCAN": {"without_the_guest": {"stacking": "cubic", "neighbours_ang": "12 Ag at 2.903", "bader_charge_e": 0.0}, "neighbours_ang": "6 Ag at 2.835, 6 Ag at 2.847", "move_off_the_site_ang": 0.0, "bader_charge_e": 0.06}}], "change_in_the_fault's_energy_for_each_percent_of_those_sites_mJ_per_m2": {"about": "It's an estimate for dilute guests spread at random, with no segregation. One part sums the energies on the 6 atomic planes of Ag nearest the fault, and is uncertain by about 0.7, from the reference alone. The other is from the fault's own stress, as each per cent changes the lattice by −0.137%, taken as alike along all axes.", "r2SCAN": 1.4, "its_parts": {"from_the_sites": 1.7, "from_the_lattice": -0.4}}, "relaxation_volume_at_the_reference_from_the_cell's_pressure_r2SCAN_ang3": -7.1, "clean_fault_r2SCAN": {"energy_mJ_per_m2": 18.7, "expansion_along_the_normal_ang": 0.02, "volume_for_each_site_ang3": 17.3}, "perfect_crystal_r2SCAN": {"space_group": "Fm-3m (225)", "unstrained_cell_to_which_the_indices_refer": {"a_ang": 4.105, "b_ang": 4.105, "c_ang": 4.105, "alpha": 90.0, "beta": 90.0, "gamma": 90.0}, "bulk_modulus_at_fixed_shape_and_sites_GPa": 103}, "structures_r2SCAN": {"about": "The atoms are those nearest the guest, in Å from it, with z along the fault's normal.", "cell_ang": [[8.708, -5.028, 0.0], [0.0, 10.055, 0.0], [0.0, 0.0, 26.087]], "at_a_height_of_-1.19_ang": ["Ni 0.000 0.000 0.000", "Ag 1.421 0.820 -2.312", "Ag 0.000 -1.641 -2.312", "Ag -1.421 0.820 -2.312", "Ag 1.418 2.468 0.005", "Ag 2.846 -0.006 0.005", "Ag -1.428 -2.461 0.005", "Ag 1.428 -2.461 0.005", "Ag -2.846 -0.006 0.005", "Ag -1.418 2.468 0.005", "Ag 1.421 0.820 2.328", "Ag 0.000 -1.641 2.328", "Ag -1.421 0.820 2.328", "Ag -2.914 -1.682 -2.365", "Ag 2.914 -1.682 -2.365", "Ag 0.000 3.364 -2.365", "Ag -2.912 -1.681 2.378", "Ag 2.912 -1.681 2.378", "Ag 0.000 3.363 2.378", "Ag 0.000 0.000 4.736", "Ag -1.450 -0.837 -4.714", "Ag 0.000 1.675 -4.714", "Ag 1.450 -0.837 -4.714", "Ag 2.890 3.347 -2.357", "Ag 4.344 0.830 -2.357", "Ag -1.453 -4.177 -2.357", "Ag 1.453 -4.177 -2.357", "Ag -4.344 0.830 -2.357", "Ag -2.890 3.347 -2.357", "Ag 2.892 3.346 2.370"], "at_the_reference": ["Ni 0.000 0.000 0.000", "Ag 1.420 0.820 -2.312", "Ag -1.420 -0.820 2.312", "Ag 1.420 -0.820 2.312", "Ag 0.000 -1.640 -2.312", "Ag 0.000 1.640 2.312", "Ag -1.420 0.820 -2.312", "Ag 1.424 2.466 0.000", "Ag 2.847 0.000 0.000", "Ag -1.424 -2.466 0.000", "Ag 1.424 -2.466 0.000", "Ag -2.847 0.000 0.000", "Ag -1.424 2.466 0.000", "Ag 2.912 1.681 2.366", "Ag -2.912 -1.681 -2.366", "Ag 0.000 -3.363 2.366", "Ag 2.912 -1.681 -2.366", "Ag -2.912 1.681 2.366", "Ag 0.000 3.363 -2.366", "Ag 1.450 0.837 4.716", "Ag -1.450 -0.837 -4.716", "Ag 0.000 -1.675 4.716", "Ag 1.450 -0.837 -4.716", "Ag -1.450 0.837 4.716", "Ag 0.000 1.675 -4.716", "Ag -4.344 -0.830 2.357", "Ag 2.891 3.347 -2.357", "Ag -2.891 -3.347 2.357", "Ag 4.344 0.830 -2.357", "Ag -1.453 -4.177 -2.357"]}, "run_times": ["r²SCAN relaxation of the perfect crystal, in the DFT code (1 atoms): 11 s on 8 vCPUs (AMD EPYC).", "r²SCAN relaxation of a fault, with single points of it and of the perfect crystal, in the DFT code (11 atoms): 228 s on 16 vCPUs (AMD EPYC).", "a search of a guest's sites and forms on the learned potential PET-MAD (132 atoms): 52 s on 16 vCPUs (AMD EPYC).", "r²SCAN runs of the wide cell without a guest, in the DFT code, 2 runs (132 atoms): 132 to 190 s each on 16 vCPUs (AMD EPYC, Intel Xeon).", "r²SCAN relaxation and single point of a guest at one site, in the DFT code, 5 runs (132 atoms): 1,758 to 5,138 s each on 16 vCPUs (AMD EPYC, Intel Xeon Platinum 8259CL).", "PBEsol search for the perfect crystal's volume, in the DFT code (1 atoms): 5 s on 8 vCPUs (AMD EPYC).", "PBEsol single points on r²SCAN's structures, in the DFT code, 4 runs (132 atoms): 508 to 939 s each on 16 vCPUs (AMD EPYC, AMD EPYC 9755, Intel Xeon).", "RPBE search for the perfect crystal's volume, in the DFT code (1 atoms): 6 s on 8 vCPUs (AMD EPYC).", "RPBE single points on r²SCAN's structures, in the DFT code, 4 runs (132 atoms): 392 to 3,664 s each on 16 vCPUs (AMD EPYC, Intel Xeon)."]}